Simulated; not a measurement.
{"formula": "La2Mn2O7", "space_group": "Fd-3m", "property": "Bader charges", "method": {"name": "r²SCAN+U (U = 1.7 eV on Mn), with Bader's analysis of the density", "program": "our DFT code", "known_error": "In our tests on over 100 crystals, our DFT code's and VASP's mean charges of an element differed by 0.01 e in the median, and by about 0.3 e at most, in perchlorates, where our DFT code's match a calculation with all the electrons."}, "notes": ["Sites are numbered by element in the order of the structure's list, and are given only where an element's atoms differ by 0.05 e or more.", "A Bader charge is not an oxidation state: in a salt it's usually smaller, and in an alloy it also counts how the atoms share the space.", "Our own script averages the atoms' charges, and gives any maximum of the density on a bond between two like atoms of a non-metal or metalloid to those atoms.", "The remaining notes are on the crystal's structure and ground state.", "In our tests on oxides, the gap in r²SCAN with a U missed measured ones by 0.5 eV on average, and was about as often too wide as too narrow.", "r²SCAN+U can choose the wrong magnetic order, or give one to a crystal that really has none."], "values": {"mean_charges_e": {"La": 2.14, "Mn": 2.02, "O": -1.19}, "charges_of_unlike_sites_e": {"O1": -1.34, "O2": -1.16}, "mean_basin_volumes_Å3": {"La": 17.1, "Mn": 7.2, "O": 12.5}}, "structure": {"origin_choice": 2, "cell": {"a": 10.285}, "sites": [["La", "16c", 0, 0, 0], ["Mn", "16d", 0.5, 0.5, 0.5], ["O", "8a", 0.125, 0.125, 0.125], ["O", "48f", 0.4286, 0.125, 0.125]], "relaxed_in": "r²SCAN+U (U = 1.7 eV on Mn)", "starting_structure": "a guess, made by putting other elements into another crystal's structure, and relaxing or resizing it with learned potentials"}, "ground_state": {"method": "r²SCAN+U", "program": "our DFT code", "energy_above_hull_meV_per_atom": 80, "magnetic_order": "ferromagnetic"}, "notes_on_the_results": {"notes": ["The remaining notes are on the crystal's structure and ground state.", "Another structure of this formula, one from our own calculations in space group Cmc2_1, lies 63 meV per atom below the crystal.", "The gap depends on the magnetic order: on the k-points of the final runs in r²SCAN+U, an order with opposed spins at +7.8 meV per Mn has a gap about 0.3 eV wider than the given order's."]}, "run_times": {"this_property": ["Our DFT code, r²SCAN+U single point with Bader charges (22 atoms, 6×6×6 k-mesh, spin-polarised): 22 s on 16 vCPUs (AMD EPYC)."]}}